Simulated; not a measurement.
{"material": "amorphous SiO₂/largely crystalline HfO₂ with an oxide layer of 50% Ce and 50% Mg", "family": "dipole layers between amorphous silica and largely crystalline hafnia", "design": {"dopant": "Ce", "codopant": "Mg", "share": 50}, "added_cations_1e14_per_cm2": {"Ce": 3.63, "Mg": 3.63}, "method": "Learned potentials made this structure. NEP89 quenched the two films, and PET-MAD relaxed them, and then, with every mass set to 25 u, melted the middle of the stack at 5000 K, held it at 3200 K for 4.5 ps, cooled it to 1400 K in 9 ps and then to 100 K, and relaxed it. r²SCAN in our DFT code at 500 eV (PAW, Γ point, dipole correction) then relaxed it for up to 12 steps, towards 0.12 eV/Å. Atoms tagged 0 stayed where the potentials put them, and those tagged 2 moved as one body. The undoped stacks' and crystalline oxides' values were calculated beforehand in our DFT code, with the same PAW files. A threshold shift is the vacuum step of a blank, which is the same stack with a layer of HfO₂, less this stack's.", "check_against_measurements": {"summary": "This method missed its check against measured shifts twice. At first, against the stack with no layer, only three of La, Al, Y, Mg and Sc had the right sign, where four were asked. The blank was brought in after that, and Ti, Ta, Sr and three lanthanides were tried, the last with Y standing in for them in the melt. Differences between layers were then 0.32 V off (root mean square), where 0.25 was allowed and predicting no change gives 0.44. Against the blank, ten of the 11 shifts were too negative, and two of the three measured as positive weren't reproduced. The most negative shift was about twice the largest reported for it, and for the four new elements with negative measured shifts, differences were no better than predicting none. So the check supports a large change's direction, and not its size. Most measured doses are unknown, and two values are inferred from abstracts. The other elements, and the gap, thickness and energy, are unchecked.", "properties": {"threshold shift": {"bar": "missed, with differences between layers 0.32 V off, where 0.25 was allowed and predicting no change gives 0.44, and two of three measured positive shifts not reproduced", "least_change_taken_as_resolved": "0.75 V"}}}, "limits": "There is no silicon channel, gate metal or fixed charge, and the layer was put at the interface by hand. The potentials have no explicit long-range electrostatics. PET-MAD's energies favour large dipoles more than r²SCAN's do, so it probably exaggerates differences between layers. The slab's free faces can set its gap. The melt's height is fixed by an assumed volume for each oxide, which the added thickness mostly repeats.", "zero_of_the_shifts": "The blank only adds HfO₂ to HfO₂, which should shift nothing, yet its vacuum step lies 0.26 ± 0.05 V from that of the stack with no layer, for an unknown cause. So the zero of these shifts is unsure by about that much, and those from the blank were mostly more negative than the measured ones.", "cells": 125, "threshold_shift_V": {"mean": -0.422, "standard_error": 0.064}, "added_thickness_angstrom": {"mean": 2.214, "standard_error": 0.024}, "slab_gap_r2SCAN_plus_HSE06_opening_eV": {"mean": 2.634, "standard_error": 0.046}, "energy_per_cation_from_crystalline_oxide_eV": {"mean": 0.293, "standard_error": 0.029}, "single_cells_shifts_V": [0.08, -1.28, 0.2, -0.09, -1.74, 0.53, 0.63, -0.88, -0.75, -1.74, -0.03, -0.7, -0.97, -0.46, 0.8, -0.29, -1.13, -1.93, -0.33, -1.23, -0.69, -1.27, 0.3, 0.32, -0.31, -0.58, -0.95, -0.14, 0.16, -0.62, -0.97, -2.0, -0.13, 0.17, -1.14, -0.92, 0.74, -1.33, -1.0, -0.74, -0.97, -0.92, -1.86, -0.6, 0.58, 1.48, 0.55, 1.4, 0.23, -1.22, -0.2, 0.33, 0.27, -0.64, -0.73, -0.12, -0.49, 0.66, 0.29, 0.46, 0.23, -0.6, -0.66, -1.06, -0.27, -0.44, -0.82, 0.67, 0.67, 0.78, -0.41, 0.03, -0.44, 0.59, -1.75, -0.62, -0.82, -1.55, 0.06, -0.45, 0.21, -0.56, -0.77, -0.3, -0.2, -0.99, -1.0, 0.65, -0.5, -0.44, 0.5, -0.2, -0.09, -0.86, 0.4, -1.22, -1.62, -0.74, -0.88, -0.18, 0.21, -0.37, -0.5, -0.87, -0.4, -1.1, -1.09, -0.61, 0.26, 0.33, -0.43, 0.09, -0.76, -0.09, -0.69, 0.46, -0.7, -1.25, -0.6, -0.25, -2.02, -0.93, -0.19, -0.26, -1.46], "report": "Means over 125 cells, each ± its standard error. Of its oxygens, 41% also bind Si and 58% Hf. Its depths have a standard deviation of 2.0 Å.\nMg: effective coordination number 4.2, with Mg–O bonds of 2.02 Å. Of its oxygens, 54% also bind Si and 50% Hf. Its depths have a standard deviation of 2.2 Å.\nAgainst the stack with no layer, Si–O–Si bridges change by −3.4 ± 0.2 a cell, and oxygens on just one Si by +6.9 ± 0.4. Against the blank, whose HfO₂ itself opens about two bridges, they change by −1.3 ± 0.2 and +2.8 ± 0.4.\nThickness added to the stack with no layer: +2.21 ± 0.02 Å. The melt was held 2.26 Å taller, by an assumed 31.1 Å³ for each added cation with its oxygen, so this thickness mostly repeats an input.\nGap of the whole slab: 2.63 ± 0.05 eV, against 5.09 in the blank. It is r²SCAN's mean of 1.17 eV, plus the 1.46 eV that HSE06 adds in 4 of the cells.\nIn r²SCAN the highest filled state lies 94% on O, with 38% in the two unmelted outer layers. In r²SCAN the lowest empty state lies 96% on Ce, with 0% in the two unmelted outer layers. A state's shares are as our DFT code divides it among the atoms, and another division would give other shares.\nEnergy to take in a cation from CeO₂ (space group 225, relaxed in r²SCAN in VASP) and MgO (space group 225, relaxed in r²SCAN in VASP): +0.29 ± 0.03 eV. It includes what the fast quench leaves in the glass.\nr²SCAN's root mean square force on the melted atoms was 0.26 eV/Å before it relaxed them. The largest force left in a cell has a median of 0.10 eV/Å, and is at most 2.24.", "run_times": ["melt and quench of 2 cells with the learned potential PET-MAD, 64 runs (164 atoms): 2,116 to 5,305 s each on 4 vCPUs (AMD EPYC, Intel Xeon).", "r²SCAN relaxation in our DFT code, 128 runs (164 atoms): 418 to 20,547 s each on 16 vCPUs (AMD EPYC, Intel Xeon).", "HSE06 single point in our DFT code, 4 runs (164 atoms): 503 to 865 s each on 16 vCPUs (AMD EPYC, Intel Xeon)."]}